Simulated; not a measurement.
{"formula": "NiPd6In", "space_group": "P4/mmm", "property": "plasma frequency and Fermi velocity", "method": {"name": "r²SCAN", "program": "The DFT code and BoltzTraP2 26.3.1", "known_error": "In our tests on 28 metals, its plasma frequencies missed the measured ones by 13% in the median and were mostly too high, most of all in the magnets Fe and FeSn, at 1.7 and 2.6 times the measured."}, "notes": ["BoltzTraP2 interpolated the bands from 1872 irreducible k-points. The sums over the Fermi surface are at 300 K, without spin–orbit coupling, averaged over magnetic domains. The plasma frequency is Drude's, unscreened. All electrons are taken to have one mean free path λ, which isn't calculated. Correlations that make electrons heavier are left out.", "These are the figures of the magnetic order that is given, and can change much with that order.", "The remaining notes are on the crystal's structure and ground state.", "r²SCAN can give a metal moments that are too large, or that the real one lacks, and can choose the wrong order."], "caution": "The crystal's structure or ground state is in some doubt; see the notes after the results.", "values": {"plasma_frequency_eV": 4.72, "rms_fermi_velocity_1e5_m_per_s": 3.57, "resistivity_times_mean_free_path_1e-16_ohm_m2": 10.2, "lowest_plasma_frequency_eV": 4.46, "highest_plasma_frequency_eV": 4.84, "resistivity_times_mean_free_path_along_best_axis_1e-16_ohm_m2": 9.62, "resistivity_times_mean_free_path_along_worst_axis_1e-16_ohm_m2": 11.5, "spin_polarisation_of_current_percent": 34}, "structure": {"cell": {"a": 3.938, "c": 7.756}, "sites": [["Ni", "1a", 0, 0, 0], ["Pd", "1c", 0.5, 0.5, 0], ["Pd", "1d", 0.5, 0.5, 0.5], ["Pd", "4i", 0, 0.5, 0.2381], ["In", "1b", 0, 0, 0.5]], "relaxed_in": "r²SCAN", "starting_structure": "a calculated one from the Alexandria database"}, "ground_state": {"method": "r²SCAN", "program": "dft", "energy_above_hull_meV_per_atom": 57, "magnetic_order": "ferromagnetic", "kind_of_order_is_decided_in_this_method": false}, "notes_on_the_results": {"notes": ["The plasma frequency is 4.84 eV in the ab plane and 4.46 along c, with a root mean square of 4.72.", "The resistivity times λ is 9.62 × 10⁻¹⁶ Ω m² in the ab plane and 11.5 along c, with a harmonic mean of 10.2.", "The mean plasma frequency is 3.85 eV for the majority spin and 2.72 eV for the minority spin, which add in squares. In these sums the two spins have 0.32 and 0.68 states per eV and atom, with root-mean-square velocities of 5.19 and 2.49 × 10⁵ m/s. With one relaxation time, the current's spin polarisation is 34%, in favour of the majority spin.", "The remaining notes are on the crystal's structure and ground state.", "The magnetic order is undecided, since the lowest states are too close to rank with confidence.", "A distortion to a lower symmetry strains the crystal by up to 0.3% and shifts atoms by up to 0.02 Å, which is averaged out in the structure that is given."]}, "run_times": {"this_property": ["r²SCAN single point with band energies, 11 runs (8 atoms, 800 k-points, spin-polarised): from 18 s (bands at 364 k-points) to 39 s (bands at 468 k-points) on 16 vCPUs (AMD EPYC), summing to 5.8 min.", "BoltzTraP2, band interpolation and Boltzmann transport, 4 runs (8 atoms): from 14 s (16 bands, 294 irreducible k-points) to 29 s (16 bands, 1,872 irreducible k-points) on 4 vCPUs (AMD EPYC), summing to 77 s.", "Together these used 98 vCPU-minutes."]}}